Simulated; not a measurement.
{"formula": "MgIn2S4", "space_group": "Fd-3m", "property": "relaxed structure and formation energy", "method": {"name": "r²SCAN", "program": "dft", "known_error": "On compounds other than oxides and halides in our tests, it missed measured formation enthalpies by 0.06 eV per atom and volumes by 1.6% on average. Its competing phases and elements may have used any of our builds. Put on one zero, their energies agreed within 0.13 meV per atom in nine of ten, but about one magnetic run in fifty ended in another state."}, "notes": ["A learned potential took the relaxation's first steps, and DFT finished it. No distortion of lower symmetry was looked for, except any that an order of spins or orbitals brings, so the crystal may be unstable against one.", "The hull is built from a list of measured and predicted phases of these elements, in the same method. Most of those were relaxed by a learned potential and then loosely by DFT, which in a few left the potential's cell as it was.", "The formation energy is relative to hcp Mg, tetragonal In and orthorhombic S₈.", "The gap in r²SCAN is typically 20 to 30% too narrow, by our tests."], "values": {"formation_energy_eV_per_atom": -1.046, "energy_above_hull_meV_per_atom": 0, "cohesive_energy_eV_per_atom": 3.66, "band_gap_eV": 2.2, "gap_is_direct": true, "least_direct_gap_eV": 2.2, "density_g_per_cm3": 4.03, "volume_Å3_per_atom": 22.5, "magnetic_order": "none", "dimensions_of_bonding": 3, "is_polar": false, "nearest_neighbours_Å": {"Mg–S": 2.47, "In–S": 2.63}, "neighbours": {"Mg": "4 S at 2.47 Å [MgS₄ tetrahedron]", "In": "6 S at 2.63 Å [InS₆ octahedron, angles 87 to 93°]", "S": "1 Mg at 2.47 Å and 3 In at 2.63 Å"}, "shortest_distances_of_other_pairs_Å": {"In–In": 3.82}, "lowest_mixture_of_other_formulas": [{"formula": "Mg9In26S48", "space_group": "Cm", "share_of_atoms": 0.912, "formation_energy_eV_per_atom": -0.974, "structure_is_from": "the Materials Project"}, {"formula": "MgS", "space_group": "Fm-3m", "share_of_atoms": 0.088, "formation_energy_eV_per_atom": -1.677, "structure_is_from": "the Materials Project"}], "energy_above_that_mixture_meV_per_atom": -10}, "measured": ["Measured: density 4.132 g/cm³ (spinel, X-ray density).", "Measured: volume 21.80 Å³/atom (diffraction)."], "structure": {"origin_choice": 2, "cell": {"a": 10.8}, "sites": [["Mg", "8a", 0.125, 0.125, 0.125], ["In", "16d", 0.5, 0.5, 0.5], ["S", "32e", 0.257, 0.257, 0.257]], "relaxed_in": "r²SCAN", "before_relaxation": {"source": "a calculated one from the Materials Project", "space_group": "Fd-3m", "origin_choice": 2, "cell": {"a": 10.805}, "sites": [["Mg", "8a", 0.125, 0.125, 0.125], ["In", "16d", 0.5, 0.5, 0.5], ["S", "32e", 0.2571, 0.2571, 0.2571]]}}, "notes_on_the_results": {"notes": ["Through its 4 S, Mg shares corners with 12 In. Through its 6 S, In shares edges with 6 In, and corners with 6 Mg.", "Only estimates put some other structures of this formula higher, so one may still be lower. They rest partly on a stored DFT result in the DFT code's r²SCAN+rVV10, shifted by a fit to the scale of the DFT code's r²SCAN, and partly on a structure that a learned potential relaxed, and DFT didn't. The nearest are in space groups P-1 and I-4, and are estimated to lie about 15 and 35 meV per atom higher.", "The relaxed crystal is itself among the listed phases, one from the Materials Project, and the Materials Project or the COD lists a sample in its space group.", "No moments survive from a start with parallel spins.", "The band gap is direct, at Γ."]}, "run_times": {"relaxation_and_ground_state": ["r²SCAN single point, 2 runs (14 atoms): 8 s (3×3×3 k-mesh, spin-polarised) and 21 s (5×5×5 k-mesh) on 4 vCPUs (Intel Xeon).", "r²SCAN relaxation (14 atoms, 3×3×3 k-mesh, 3 steps): 6 s on 4 vCPUs (Intel Xeon 6975P-C).", "r²SCAN single point with band energies, 2 runs (14 atoms, 3×3×3 k-mesh): 4 s (bands at 2 k-points) and 7 s (bands at 20 k-points) on 4 vCPUs (AMD EPYC).", "Together these used 3.1 vCPU-minutes."]}}